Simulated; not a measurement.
{"formula": "NdCo9Si2", "space_group": "I4_1/amd", "property": "plasma frequency and Fermi velocity", "method": {"name": "r²SCAN", "program": "Our DFT code and BoltzTraP2 26.3.1", "known_error": "In our tests on 28 metals, its plasma frequencies missed the measured ones by 13% in the median and were mostly too high, most of all in the magnets Fe and FeSn, at 1.7 and 2.6 times the measured."}, "notes": ["BoltzTraP2 interpolated the bands from 9129 irreducible k-points. The sums over the Fermi surface are at 300 K, without spin–orbit coupling. The plasma frequency is Drude's, unscreened. All electrons are taken to have one mean free path λ, which isn't calculated. Correlations that make electrons heavier are left out.", "These are the figures of the magnetic order that is given, and can change much with that order.", "The remaining notes are on the crystal's structure and ground state.", "Nd is calculated as trivalent, with its 4f electrons held in the core, so their moment and levels are left out. Its PAW file is pslibrary's, regenerated with an added f projector that was set by agreement with VASP.", "r²SCAN puts the magnetic metals Cr, Fe and Co too low in energy beside many of their compounds, so one that has been made can seem unstable, most of all where that element is among its competing phases.", "r²SCAN can give a metal moments that are too large, or that the real one lacks, and can choose the wrong order."], "structure": {"origin_choice": 2, "cell": {"a": 9.572, "c": 6.537}, "sites": [["Nd", "4a", 0, 0.75, 0.125], ["Co", "4b", 0, 0.25, 0.375], ["Co", "32i", 0.1226, 0.0416, 0.1935], ["Si", "8d", 0, 0, 0.5]], "relaxed_in": "r²SCAN", "starting_structure": "a calculated one from the Materials Project"}, "values": {"plasma_frequency_eV": 2.3, "rms_fermi_velocity_1e5_m_per_s": 1.85, "resistivity_times_mean_free_path_1e-16_ohm_m2": 22.3, "lowest_plasma_frequency_eV": 2.24, "highest_plasma_frequency_eV": 2.33, "resistivity_times_mean_free_path_along_best_axis_1e-16_ohm_m2": 21.8, "resistivity_times_mean_free_path_along_worst_axis_1e-16_ohm_m2": 23.6, "spin_polarisation_of_current_percent": 66}, "ground_state": {"method": "r²SCAN", "program": "our DFT code", "energy_above_hull_meV_per_atom": 99, "magnetic_order_without_4f_moments": "ferromagnetic"}, "notes_on_the_results": {"notes": ["The plasma frequency is 2.33 eV in the ab plane and 2.24 along c, with a root mean square of 2.30.", "The resistivity times λ is 21.8 × 10⁻¹⁶ Ω m² in the ab plane and 23.6 along c, with a harmonic mean of 22.3.", "The mean plasma frequency is 2.10 eV for the majority spin and 0.94 eV for the minority spin, which add in squares. In these sums the two spins have 0.27 and 0.47 states per eV and atom, with root-mean-square velocities of 2.80 and 0.95 × 10⁵ m/s. With one relaxation time, the current's spin polarisation is 66%, in favour of the majority spin."]}, "run_times": {"this_property": ["Our DFT code, r²SCAN single point with band energies, 85 runs (24 atoms, 320 k-points, spin-polarised): from 40 s (bands at 36 k-points) to 2.7 min (bands at 205 k-points) on 16 vCPUs, summing to 2.3 h.", "BoltzTraP2, band interpolation and Boltzmann transport, 5 runs (24 atoms): from 6 s (32 bands, 36 irreducible k-points) to 26 s (32 bands, 1,188 irreducible k-points) on 4 vCPUs (AMD EPYC), summing to 62 s.", "BoltzTraP2, band interpolation and Boltzmann transport, 2 runs (24 atoms, 33 bands): 1.8 min (3,272 irreducible k-points) and 7.8 min (9,129 irreducible k-points) on 32 vCPUs.", "Together these used 43 vCPU-hours."]}}